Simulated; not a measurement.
{"formula": "MgZnTe2", "space_group": "P3m1", "property": "orbital make-up of the electronic states", "method": {"name": "r²SCAN+rVV10, with Löwdin's projections of the states", "program": "our DFT code", "known_error": "In our tests on 61 crystals, our DFT code and VASP agreed within 0.05 eV on a centre and 1 point on a share nine times in ten, but another choice of orbitals often changes a share by 10 to 60% of itself, and typically moves a centre by 0.1 eV, or by 0.3 for an early metal's d and 0.7 for a metal's p."}, "notes": ["Our DFT code projects the states on free atoms' orbitals, made orthogonal by Löwdin's method, and our own script averages over energy, so counts and shares are approximate.", "A shell's centre is the mean energy of the middle 80% of its filled states, over all its element's atoms, and its marks are the means around their 10% and 90% points. Its count includes its share of the bonds, so a formally empty shell has one too.", "In our tests against measurement (in arXiv:1505.05245 and arXiv:2007.11150), r²SCAN put the d states of Zn and Cd 1.6 to 3.2 eV too high.", "Energies are from the valence-band top, and states are counted down to −17 eV. A shell may have gaps between its marks, so its centre is a mean and needn't be a level. Weight in a distant band can pull a mark far out, and the centre too.", "The shares of the highest filled and the lowest empty state are means over any states that are degenerate with them. Those within 0.3 eV can differ, since a flatter band nearby can outweigh that state.", "These states are calculated without spin–orbit coupling, which would split Te 5p.", "The remaining notes are on the crystal's structure and ground state.", "The gap in r²SCAN+rVV10 is typically 20 to 30% too narrow, by our tests.", "With spin–orbit coupling a gap in r²SCAN+rVV10 is usually too narrow, so it needn't be nearer the real one than the gap without."], "caution": "Some of these results are doubtful; see the notes after them.", "values": {"filled_shells": {"Zn 3d": {"electrons_per_atom": 10.0, "centre_eV": -6.57, "lower_mark_eV": -6.7, "upper_mark_eV": -6.4}, "Te 5s": {"electrons_per_atom": 1.9, "centre_eV": -10.55, "lower_mark_eV": -11.0, "upper_mark_eV": -8.7}, "Te 5p": {"electrons_per_atom": 5.2, "centre_eV": -1.9, "lower_mark_eV": -4.0, "upper_mark_eV": -0.7}}, "shares_within_0.3_eV_of_the_valence_band_top_percent": {"Te 5p": 95, "Zn 3d": 2, "the rest": 3}, "shares_within_0.3_eV_of_the_conduction_band_bottom_percent": {"Te 5s": 19, "Te 5p": 15, "the rest": 66}, "shares_of_the_highest_filled_state_percent": {"Te 5p": 96, "Zn 3d": 2, "the rest": 2}, "shares_of_the_lowest_empty_state_percent": {"Te 5s": 22, "Te 5p": 9, "the rest": 69}}, "structure": {"cell": {"a": 4.411, "c": 7.3}, "sites": [["Mg", "1a", 0, 0, 0], ["Zn", "1b", "1/3", "2/3", 0.4986], ["Te", "1a", 0, 0, 0.3829], ["Te", "1b", "1/3", "2/3", 0.8605]], "relaxed_in": "r²SCAN+rVV10", "starting_structure": "a calculated one from the Alexandria database"}, "ground_state": {"method": "r²SCAN+rVV10", "program": "our DFT code", "energy_above_hull_meV_per_atom": 27, "magnetic_order": "none"}, "notes_on_the_results": {"notes": ["The rest of the states lies in shells that aren't named, such as most elements' outer s, or in no orbital, as between the atoms. At the conduction-band bottom it is so large that the named shells are a poor description. Most metals' empty p shells aren't projected on, so their neighbours' counts and shares take in part of that weight.", "The remaining notes are on the crystal's structure and ground state.", "Another structure of this formula, one from Alexandria in space group I-42d, lies 11 meV per atom below the crystal."]}, "run_times": {"this_property": ["Our DFT code, r²SCAN+rVV10 single point with density of states (4 atoms, 196 k-points, 1,800-point k-mesh for the density of states): 31 s on 4 vCPUs (AMD EPYC)."]}}